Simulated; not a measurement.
{"formula": "GeBSe4", "space_group": "I4_1/a", "property": "plasma frequency and Fermi velocity", "method": {"name": "r²SCAN+rVV10", "program": "The DFT code and BoltzTraP2 26.3.1", "known_error": "In our tests on 28 metals, its plasma frequencies missed the measured ones by 13% in the median and were mostly too high, most of all in the magnets Fe and FeSn, at 1.7 and 2.6 times the measured."}, "notes": ["BoltzTraP2 interpolated the bands from 3524 irreducible k-points. The sums over the Fermi surface are at 300 K, without spin–orbit coupling. The plasma frequency is Drude's, unscreened. All electrons are taken to have one mean free path λ, which isn't calculated. Correlations that make electrons heavier are left out."], "structure": {"origin_choice": 2, "cell": {"a": 4.836, "c": 23.168}, "sites": [["Ge", "4a", 0, 0.25, 0.125], ["B", "4b", 0, 0.25, 0.625], ["Se", "16f", 0.2226, 0.0251, 0.6857]], "relaxed_in": "r²SCAN+rVV10", "starting_structure": "a calculated one from the Alexandria database"}, "values": {"plasma_frequency_eV": 3.13, "rms_fermi_velocity_1e5_m_per_s": 4.69, "resistivity_times_mean_free_path_1e-16_ohm_m2": 24.6, "lowest_plasma_frequency_eV": 0.26, "highest_plasma_frequency_eV": 3.83, "resistivity_times_mean_free_path_along_best_axis_1e-16_ohm_m2": 16.5, "resistivity_times_mean_free_path_along_worst_axis_1e-16_ohm_m2": null}, "ground_state": {"method": "r²SCAN+rVV10", "program": "dft", "energy_above_hull_meV_per_atom": 77, "magnetic_order": "none"}, "notes_on_the_results": {"notes": ["The plasma frequency is 3.83 eV in the ab plane and 0.26 along c, with a root mean square of 3.13. On their own k-mesh, these sums have 0.39 states per eV and atom at the Fermi level.", "The resistivity times λ is 16.5 × 10⁻¹⁶ Ω m² in the ab plane and 2200 along c, with a harmonic mean of 24.6. A product of over 999 isn't given as a value, since it is only rough, and the k-mesh's noise can make it far too low.", "The remaining notes are on the crystal's structure and ground state.", "The crystal's relaxation began in space group P-1 with 12 atoms in the primitive cell, and ended within 0.03 Å of the higher symmetry of space group I4_1/a."]}, "run_times": {"this_property": ["r²SCAN+rVV10 single point with band energies, 8 runs (12 atoms, 168 k-points): from 21 s (bands at 162 k-points) to 71 s (bands at 1,762 k-points) on 16 vCPUs (AMD EPYC), summing to 5.0 min.", "BoltzTraP2, band interpolation and Boltzmann transport, 3 runs (12 atoms, 4 bands): from 3 s (162 irreducible k-points) to 5 s (1,122 irreducible k-points) on 4 vCPUs (AMD EPYC), summing to 11 s.", "BoltzTraP2, band interpolation and Boltzmann transport (12 atoms, 4 bands, 3,524 irreducible k-points): 27 s on 32 vCPUs (AMD EPYC).", "Together these used 94 vCPU-minutes."]}}